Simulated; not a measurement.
{"formula": "Na4Cr3VSe8", "space_group": "R-3m", "property": "relaxed structure and formation energy", "method": {"name": "r²SCAN", "program": "dft", "known_error": "On compounds other than oxides and halides in our tests, it missed measured formation enthalpies by 0.06 eV per atom and volumes by 1.6% on average. Its competing phases and elements may have used any of our builds. Put on one zero, their energies agreed within 0.13 meV per atom in nine of ten, but about one magnetic run in fifty ended in another state."}, "notes": ["A learned potential took the relaxation's first steps, and DFT finished it. No distortion of lower symmetry was looked for, except any that an order of spins or orbitals brings, so the crystal may be unstable against one.", "The hull is built from a list of measured and predicted phases of these elements, in the same method. Most of those were relaxed by a learned potential and then loosely by DFT, which in a few left the potential's cell as it was.", "In our tests the cohesive energies of 22 transition metals missed by 0.4 eV per atom on average, and a compound carries its elements' errors in proportion.", "A label such as Na1 counts that element's sites, in the structure's order.", "The formation energy is relative to bcc Na, antiferromagnetic bcc Cr, bcc V and trigonal Se.", "Our list of phases has no other structure of this formula, so none was compared.", "r²SCAN can choose the wrong magnetic order, or give one to a crystal that really has none."], "caution": "Some of these results are doubtful; see the notes after them.", "structure": {"cell": {"a": 7.527, "c": 20.358}, "sites": [["Na", "3a", 0, 0, 0], ["Na", "9e", 0.5, 0, 0], ["Cr", "9d", 0.5, 0, 0.5], ["V", "3b", 0, 0, 0.5], ["Se", "6c", 0, 0, 0.234], ["Se", "18h", 0.1656, 0.8344, 0.0985]], "relaxed_in": "r²SCAN", "before_relaxation": {"source": "a calculated one from the Alexandria database", "space_group": "R-3m", "cell": {"a": 7.572, "c": 20.483}, "sites": [["Na", "3a", 0, 0, 0], ["Na", "9e", 0.5, 0, 0], ["Cr", "9d", 0.5, 0, 0.5], ["V", "3b", 0, 0, 0.5], ["Se", "6c", 0, 0, 0.2331], ["Se", "18h", 0.166, 0.834, 0.0997]]}}, "values": {"formation_energy_eV_per_atom": -1.114, "energy_above_hull_meV_per_atom": 2, "cohesive_energy_eV_per_atom": 3.59, "band_gap_eV": 0.31, "density_g_per_cm3": 4.64, "volume_Å3_per_atom": 20.81, "magnetic_order": "ferromagnetic", "kind_of_order_is_decided_in_this_method": false, "net_moment_μB_per_formula_unit": 11.0, "dimensions_of_bonding": 3, "is_polar": false, "nearest_neighbours_Å": {"Cr–Se": 2.57, "V–Se": 2.59, "Na–Se": 2.95}, "neighbours": {"Na1": "6 Se at 2.95 Å [NaSe₆ octahedron, angles 79 to 101°]", "Na2": "6 Se (4 at 2.96 and 2 at 2.97 Å) [NaSe₆ octahedron, angles 79 to 101°]", "Cr": "6 Se at 2.57 Å [CrSe₆ octahedron, angles 86 to 94°]", "V": "6 Se at 2.59 Å [VSe₆ octahedron, angles 86 to 94°]", "Se1": "3 Cr at 2.57 Å and 3 Na at 2.97 Å", "Se2": "2 Cr at 2.57 Å, 1 V at 2.59 Å and 3 Na (1 at 2.95 and 2 at 2.96 Å)"}, "shortest_distances_of_other_pairs_Å": {"Na–Na": 3.76, "Cr–Cr": 3.76, "Cr–V": 3.76}, "lowest_mixture_of_other_formulas": [{"formula": "NaCrSe2", "space_group": "R-3m", "share_of_atoms": 0.5, "formation_energy_eV_per_atom": -1.105, "structure_is_from": "the Materials Project"}, {"formula": "Na2CrVSe4", "space_group": "P2/m", "share_of_atoms": 0.5, "formation_energy_eV_per_atom": -1.127, "structure_is_from": "Alexandria"}], "energy_above_that_mixture_meV_per_atom": 2}, "notes_on_the_results": {"notes": ["Opposed spins lay about as low or lower in the rougher runs, and that order may not have been relaxed in the structure by which parallel spins then gained, so the kind of order isn't decided.", "Through its 6 Se, Na1 shares edges with 6 Na and 6 Cr, and corners with 6 V. Through its 6 Se, Na2 shares edges with 6 Na, 4 Cr and 2 V, and corners with 6 Cr. Through its 6 Se, Cr shares edges with 6 Na, 4 Cr and 2 V, and corners with 6 Na. Through its 6 Se, V shares edges with 6 Na and 6 Cr, and corners with 6 Na.", "The relaxed crystal is itself among the listed phases, one from Alexandria.", "Whether the band gap is direct is left open, since the calculated cell is nearly 4 copies of a smaller one, whose bands it folds together.", "Without a U, the gap in r²SCAN of a compound with moments on an open d shell can be several times too narrow."]}, "run_times": {"relaxation_and_ground_state": ["The learned potential PET-OMat, first guess at the structure, which DFT may not use (16 atoms): 10 s on 4 vCPUs (AMD EPYC).", "r²SCAN single point, 3 runs (16 atoms, spin-polarised): from 48 s (3×3×3 k-mesh) to 92 s (100 k-points, light settings) on 4 vCPUs (Intel Xeon), summing to 3.6 min.", "r²SCAN single point, 5 runs (spin-polarised): from 23 s (16 atoms, 128 k-points, light settings) to 2.3 min (16 atoms, 9×9×9 k-mesh) on 16 vCPUs (Intel Xeon), summing to 6.1 min.", "r²SCAN relaxation (16 atoms, 5×5×5 k-mesh, spin-polarised, 5 steps): 2.4 min on 16 vCPUs (Intel Xeon).", "r²SCAN single point (16 atoms, 100 k-points, light settings): 36 s on 4 vCPUs (Intel Xeon).", "r²SCAN single point, 12 runs (spin-polarised): from 24 s (16 atoms, 100 k-points, light settings) to 8.8 min (32 atoms, 392 k-points) on 16 vCPUs (Intel Xeon), summing to 28 min.", "r²SCAN relaxation, 4 runs (spin-polarised): from 31 s (16 atoms, 4×4×4 k-mesh, 4 steps) to 16 min (32 atoms, 392 k-points, 4 steps) on 16 vCPUs (Intel Xeon), summing to 20 min.", "r²SCAN single point with band energies, 2 runs (16 atoms, 5×5×5 k-mesh, spin-polarised): 96 s (bands at 30 k-points) and 2.9 min (bands at 117 k-points) on 16 vCPUs (Intel Xeon).", "Together these used 17 vCPU-hours."]}}